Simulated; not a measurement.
{"material": "amorphous Ge₃₄Te₃₉Se₂₇", "family": "selector and phase-change alloys", "design": {"base": "Se", "second": "Ge", "second_percent": 34, "third": "Te", "third_percent": 39, "fourth": null, "fourth_percent": 0}, "nominal_atomic_percent": {"Ge": 34.0, "Se": 27.0, "Te": 39.0}, "method": "One cell of this glass, which learned potentials quenched from the melt and DFT then relaxed. One cell's values scatter about the glass's. The melts were cooled under a load, which was chosen to bring six trial glasses near their measured densities. So fast a quench leaves more disorder than a real glass has, and the composition may really crystallise or unmix. VASP then calculated the cells in r²SCAN+rVV10 at one k-point, without spin. A cell counts as relaxed if no force is over 0.15 eV/Å. A learned potential proposes how the ions follow a strain or a field, and directions in which it slides are pinned. That can leave one cell's modulus a fifth too high. The moduli are Voigt's averages, an upper bound. Neighbours are counted within 0.4 Å of the sum of their covalent radii but not across four-membered rings, and their means are over the atoms. The mean bond length averages each kind of bond's median. The formation energy is from the elements' crystals and molecules, whose runs had their own cutoff and k-meshes, with no correction. The electrons' responses are plain r²SCAN's. The spectrum is of independent electrons on a finer mesh, with the empty bands raised by HSE06's shift. Tauc's line is fitted where α is 100,000 to 400,000 per cm. The index is at 1550 nm, from that spectrum alone. The index leaves out the defects' absorption, below the Tauc gap or under 0.25 eV in r²SCAN. A nearly gapless cell's index can be a fifth from the others'.", "check_against_measurements": {"summary": "Against measurements on chalcogenide films and glasses, this method's mean error, and its root-mean-square error in a change, were: density 3% low and 4% (32 cases, and 1 with no value); Young's modulus 14% low and 20% (32 cases); index 7% high and 11% (18 cases); dielectric constant κ 4% high and 24% (8 cases, and 2 with no value); Tauc gap 22% low and 29% (27 cases). Over amorphous materials of all sorts, they were 1% high and 2% for 50 bond lengths, and 1% high and 13% for 53 coordination numbers. Between like materials the Tauc gap did no better than predicting no change. There were too few cases to judge dielectric constant κ. No formation energy or thermal conductivity was compared.", "properties": {"density": {"bar": "met", "least_change_taken_as_resolved": "10%"}, "Young's modulus": {"bar": "missed, with an error in a change of 20%, against a bar of 13% and 44% for predicting no change", "least_change_taken_as_resolved": "22%"}, "refractive index": {"bar": "missed, with an error in a change of 11%, against a bar of 3.5% and 22% for predicting no change", "least_change_taken_as_resolved": "13%"}, "mean bond length": {"bar": "missed, with an error in a change of 2.7% among films, against a bar of 2% and 22% for predicting no change", "least_change_taken_as_resolved": "4%"}, "mean coordination number": {"bar": "missed, with an error in a change of 13% (15% among films), against a bar of 10% and 69% for predicting no change", "least_change_taken_as_resolved": "17%"}}, "failed": {"Tauc gap, between like materials": "an error in a change of 29%, against a bar of 9% and 24% for predicting no change"}}, "atoms_in_the_cell": {"Ge": 34, "Se": 27, "Te": 39}, "density_g_per_cm3": 4.943, "youngs_modulus_gpa": 19.461, "mean_coordination": 2.7, "mean_bond_length_angstrom": 2.54, "formation_energy_ev_per_atom": -0.048, "bulk_modulus_gpa": 15.906, "shear_modulus_gpa": 7.507, "failures": [], "structure_from_the_learned_potential": {"cubic_cell_side_angstrom": 14.688, "positions_angstrom": {"Ge": [[4.652, 1.314, 9.848], [9.368, 2.626, 6.488], [2.183, 6.225, 3.354], [14.354, 13.847, 5.125], [12.75, 4.583, 13.754], [10.774, 13.445, 11.663], [11.116, 1.581, 12.916], [2.948, 14.596, 10.978], [8.372, 5.189, 3.866], [8.681, 9.702, 11.997], [0.231, 12.52, 3.129], [4.671, 5.764, 11.588], [14.011, 4.178, 3.611], [1.39, 8.53, 9.804], [1.759, 5.267, 14.53], [10.304, 5.928, 7.946], [3.363, 7.873, 6.313], [2.259, 5.899, 12.151], [9.688, 7.132, 3.021], [12.983, 10.769, 5.902], [8.663, 9.695, 1.412], [11.239, 6.908, 11.43], [10.944, 0.719, 6.727], [3.138, 0.599, 1.277], [7.679, 7.368, 11.693], [4.005, 2.448, 13.521], [4.423, 13.336, 4.639], [10.605, 10.005, 8.421], [2.423, 0.249, 7.41], [11.589, 5.368, 5.869], [6.955, 1.491, 3.589], [9.318, 11.883, 13.143], [6.526, 12.892, 11.161], [5.102, 4.598, 4.91]], "Se": [[13.032, 6.819, 13.054], [5.281, 0.925, 0.036], [7.17, 1.884, 5.981], [3.798, 13.048, 6.919], [9.232, 3.853, 8.512], [9.317, 5.615, 11.895], [2.103, 8.226, 12.078], [14.443, 12.336, 6.919], [10.973, 9.277, 11.272], [3.694, 2.218, 7.887], [8.709, 9.162, 3.745], [7.136, 5.762, 5.721], [1.319, 7.105, 1.268], [1.791, 3.942, 3.729], [4.524, 6.404, 3.207], [12.211, 3.374, 11.818], [3.749, 4.141, 0.501], [7.355, 13.191, 13.378], [10.255, 3.751, 4.519], [1.338, 7.749, 4.986], [12.569, 14.387, 12.964], [1.209, 14.306, 9.378], [1.038, 1.032, 5.611], [0.016, 3.617, 0.102], [11.072, 4.5, 0.774], [9.54, 0.775, 11.361], [12.191, 6.099, 9.41]], "Te": [[7.076, 3.732, 2.173], [13.793, 10.986, 14.409], [12.107, 7.081, 3.982], [5.983, 6.79, 13.702], [9.754, 2.32, 0.308], [8.237, 14.329, 2.415], [7.697, 10.918, 9.916], [4.009, 12.278, 11.551], [6.171, 10.65, 6.625], [3.119, 9.656, 8.197], [2.764, 11.676, 3.25], [13.434, 1.697, 2.551], [3.874, 5.49, 7.157], [12.922, 8.766, 7.522], [0.779, 11.65, 12.297], [0.81, 6.329, 8.563], [10.373, 11.371, 5.774], [3.436, 12.641, 0.773], [11.965, 0.012, 4.292], [5.588, 3.222, 11.51], [6.798, 0.033, 9.292], [6.065, 6.85, 9.652], [9.585, 7.432, 0.46], [6.142, 10.379, 1.312], [12.649, 0.82, 8.65], [5.184, 8.826, 4.737], [0.966, 4.396, 10.519], [4.296, 1.13, 3.858], [13.525, 3.746, 6.313], [9.156, 13.567, 6.945], [5.471, 9.628, 13.481], [13.567, 10.338, 3.395], [8.818, 8.04, 7.814], [14.031, 13.512, 0.916], [12.015, 12.888, 9.421], [10.262, 11.718, 0.885], [14.257, 10.399, 10.096], [1.742, 1.343, 12.781], [6.827, 12.328, 4.34]]}}, "structure_relaxed_by_dft": {"cubic_cell_side_angstrom": 14.763, "positions_angstrom": {"Ge": [[4.64, 1.359, 9.874], [9.276, 2.608, 6.475], [2.184, 6.238, 3.324], [14.414, 13.942, 5.221], [12.834, 4.66, 13.688], [10.892, 13.5, 11.689], [11.115, 1.656, 12.847], [2.997, 14.667, 11.013], [8.388, 5.254, 3.851], [8.227, 9.791, 12.283], [0.188, 12.596, 3.241], [4.837, 5.728, 11.822], [14.12, 4.214, 3.73], [1.379, 8.49, 9.909], [1.775, 5.299, 14.585], [10.274, 5.921, 7.929], [3.359, 7.892, 6.316], [2.4, 5.854, 12.235], [9.74, 7.168, 2.956], [13.034, 10.844, 6.104], [8.698, 9.798, 1.352], [11.378, 6.966, 11.307], [10.902, 0.744, 6.781], [3.12, 0.524, 1.222], [7.769, 7.293, 11.957], [4.004, 2.465, 13.57], [4.509, 13.393, 4.67], [10.666, 9.945, 8.735], [2.468, 0.249, 7.41], [11.595, 5.341, 5.884], [6.943, 1.509, 3.585], [9.411, 11.919, 13.146], [6.56, 13.018, 11.308], [5.088, 4.622, 4.87]], "Se": [[13.162, 6.883, 12.939], [5.258, 0.89, 14.747], [7.062, 1.893, 5.969], [3.842, 13.096, 6.937], [9.145, 3.861, 8.493], [9.51, 5.64, 11.873], [2.216, 8.192, 12.137], [14.578, 12.414, 7.006], [10.945, 9.276, 11.174], [3.697, 2.258, 7.884], [8.827, 9.243, 3.682], [7.106, 5.833, 5.689], [1.307, 7.137, 1.255], [1.826, 3.941, 3.735], [4.51, 6.472, 3.168], [12.322, 3.388, 11.777], [3.71, 4.088, 0.541], [7.57, 13.396, 13.451], [10.239, 3.736, 4.531], [1.312, 7.675, 5.026], [12.512, 14.524, 13.166], [1.285, 14.333, 9.382], [1.007, 1.074, 5.668], [14.73, 3.729, 0.069], [11.175, 4.522, 0.679], [9.628, 0.754, 11.251], [12.254, 6.038, 9.303]], "Te": [[7.087, 3.755, 2.173], [13.685, 11.146, 14.478], [12.138, 7.072, 4.004], [6.335, 6.21, 13.881], [9.673, 2.537, 0.037], [8.179, 14.408, 2.412], [7.58, 10.973, 10.042], [4.085, 12.452, 11.992], [6.135, 10.712, 6.676], [2.881, 9.694, 8.143], [2.76, 11.729, 3.33], [13.325, 1.803, 2.69], [4.035, 5.57, 7.226], [12.991, 8.813, 7.69], [0.955, 11.53, 12.574], [0.87, 6.268, 8.694], [10.643, 11.796, 5.47], [3.425, 12.591, 0.802], [11.988, 14.733, 4.356], [5.668, 3.163, 11.592], [6.715, 14.693, 9.279], [6.102, 6.977, 9.914], [9.675, 7.556, 0.376], [6.244, 10.643, 1.146], [12.723, 0.887, 8.626], [5.14, 8.933, 4.743], [1.104, 4.307, 10.631], [4.275, 1.103, 3.791], [13.586, 3.793, 6.394], [9.363, 13.465, 7.249], [5.657, 9.894, 13.317], [13.593, 10.39, 3.585], [8.883, 8.1, 7.782], [14.043, 13.591, 1.028], [12.416, 13.074, 9.574], [10.349, 11.809, 0.829], [14.426, 10.443, 10.347], [1.747, 1.417, 12.769], [6.922, 12.425, 4.437]]}}, "run_times": ["melt and quench on a learned NEP in LAMMPS, and an anneal on PET-MAD-S 1.6, 6 runs (100 atoms): 1,105 to 1,145 s each on 4 vCPUs (AMD EPYC).", "r²SCAN+rVV10 relaxation in VASP, 6 runs (100 atoms): 768 to 1,789 s each on 16 vCPUs (AMD EPYC).", "r²SCAN response to a field in VASP, 3 runs (100 atoms): 3,252 to 7,181 s each on 16 vCPUs (AMD EPYC).", "r²SCAN+rVV10 force constants in VASP, 3 runs (100 atoms): 691 to 853 s each on 16 vCPUs (AMD EPYC).", "r²SCAN+rVV10 elastic constants in VASP, 6 runs (100 atoms): 1,139 to 1,804 s each on 16 vCPUs (AMD EPYC).", "HSE06 levels in VASP, 4 runs (100 atoms): 159 to 401 s each on 16 vCPUs (AMD EPYC).", "r²SCAN optical spectrum in VASP, 4 runs (100 atoms): 751 to 895 s each on 16 vCPUs (AMD EPYC).", "r²SCAN response to a field in VASP, with no result: 8,760 s on 16 vCPUs (AMD EPYC)."]}